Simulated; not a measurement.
{"formula": "NiPt12Cu3", "space_group": "P4/mmm", "property": "magnetic ground state among collinear orders", "method": {"name": "r²SCAN", "program": "dft", "known_error": "On metals of V to Ni other than oxides and halides in our tests, it told rightly whether a magnet has a net moment or is an antiferromagnet in 82 of 96, made strong magnets' net moments 14% too large on average, and gave moments to 13 of 22 that have no magnetic order. Its competing phases and elements may have used any of our builds. Put on one zero, their energies agreed within 0.13 meV per atom in nine of ten, but about one magnetic run in fifty ended in another state."}, "notes": ["The moments are spins alone, and a site's is that within a sphere whose radius is about 0.4 of its atom's shortest bond.", "The values with spin–orbit coupling rest on a further run, with no atom moved and the spins started along c. All the others leave it out.", "Plain r²SCAN's moments in the antiferromagnetic metals that we tested were about right where the measured ones are large, but 1 to 2 μB too high where those are about 2 μB or less. Plain r²SCAN also gives moments, small or large, to many metals that have no magnetic order."], "caution": "Some of these results are doubtful; see the notes after them.", "values": {"magnetic_order": "antiferromagnetic", "kind_of_order_is_decided_in_this_method": true, "net_moment_μB_per_formula_unit": 0.0, "site_moments_μB": {"Ni": [1.07, -1.07]}, "with_spin_orbit": {"sizes_of_spin_moments_μB": {"Ni": 1.02}}, "without_it_on_the_same_k_points": {"sizes_of_spin_moments_μB": {"Ni": 1.06}}, "list_of_orders": [{"order": "the ground state's order (spins opposed in all of the Ni–Ni pairs at 3.86 Å and all at 15.45 Å)", "energy_meV_per_magnetic_atom": -44}, {"order": "spins opposed in all of the Ni–Ni pairs at 3.86 Å and none at 15.45 Å", "energy_meV_per_magnetic_atom": -39}, {"order": "spins opposed in none of the Ni–Ni pairs at 3.86 Å and all at 15.45 Å", "energy_meV_per_magnetic_atom": -7.3}, {"order": "parallel spins", "energy_meV_per_magnetic_atom": 0}]}, "structure": {"cell": {"a": 3.861, "c": 15.448}, "sites": [["Ni", "1a", 0, 0, 0], ["Pt", "1c", 0.5, 0.5, 0], ["Pt", "1d", 0.5, 0.5, 0.5], ["Pt", "2h", 0.5, 0.5, 0.2496], ["Pt", "4i", 0, 0.5, 0.1238], ["Pt", "4i", 0, 0.5, 0.3747], ["Cu", "1b", 0, 0, 0.5], ["Cu", "2g", 0, 0, 0.2495]], "relaxed_in": "r²SCAN", "starting_structure": "a calculated one from the Alexandria database"}, "ground_state": {"method": "r²SCAN", "program": "dft", "energy_above_hull_meV_per_atom": 5}, "notes_on_the_results": {"notes": ["By their coarse meshes of k-points, the list's energies can be several meV off.", "Spins are opposed in all of the Ni–Ni pairs at 3.86 Å and in none at 5.46 Å. The spins form alternating (111) layers, 2.7 Å apart.", "This is the lowest state found from seven collinear starts. The list's distances and energies, per Ni, are from rougher runs with fewer k-points, on the structure relaxed from parallel spins. With the full k-points, and relaxed only where that promised a gain, this state lies 32 meV per Ni below parallel spins. Relaxing this order promised next to no gain, so its structure is the one to which the parallel start relaxed. The list leaves out further states, from +0.4 up."]}}